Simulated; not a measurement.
{"formula": "Au3Ga", "space_group": "Imm2", "property": "plasma frequency and Fermi velocity", "method": {"name": "r²SCAN", "program": "The DFT code and BoltzTraP2 26.3.1", "known_error": "In our tests on 28 metals, its plasma frequencies missed the measured ones by 13% in the median and were mostly too high, most of all in the magnets Fe and FeSn, at 1.7 and 2.6 times the measured."}, "notes": ["BoltzTraP2 interpolated the bands from 485 irreducible k-points. The sums over the Fermi surface are at 300 K, without spin–orbit coupling. The plasma frequency is Drude's, unscreened. All electrons are taken to have one mean free path λ, which isn't calculated. Correlations that make electrons heavier are left out."], "structure": {"cell": {"a": 2.878, "b": 9.061, "c": 5.338}, "sites": [["Au", "2a", 0, 0, 0], ["Au", "4d", 0, 0.2214, 0.4004], ["Ga", "2b", 0, 0.5, 0.0713]], "relaxed_in": "r²SCAN", "starting_structure": "a calculated one from the Alexandria database"}, "values": {"plasma_frequency_eV": 7.11, "rms_fermi_velocity_1e5_m_per_s": 10.6, "resistivity_times_mean_free_path_1e-16_ohm_m2": 10.9, "lowest_plasma_frequency_eV": 7.05, "highest_plasma_frequency_eV": 7.16, "resistivity_times_mean_free_path_along_best_axis_1e-16_ohm_m2": 9.75, "resistivity_times_mean_free_path_along_worst_axis_1e-16_ohm_m2": 11.7}, "ground_state": {"method": "r²SCAN", "program": "dft", "energy_above_hull_meV_per_atom": 57, "magnetic_order": "none"}, "notes_on_the_results": {"notes": ["The plasma frequency is 7.16 eV along b, 7.12 along a and 7.05 along c, with a root mean square of 7.11. On their own k-mesh, these sums have 0.30 states per eV and atom at the Fermi level.", "The resistivity times λ is 9.75 × 10⁻¹⁶ Ω m² along a, 11.4 along b and 11.7 along c, with a harmonic mean of 10.9.", "The remaining notes are on the crystal's structure and ground state.", "Another structure of this formula, one from Alexandria in space group Cmcm, lies 34 meV per atom below the crystal."]}, "run_times": {"this_property": ["r²SCAN single point with band energies, 3 runs (4 atoms, 768 k-points): from 22 s (bands at 188 k-points) to 37 s (bands at 320 k-points) on 4 vCPUs (Intel Xeon), summing to 87 s.", "BoltzTraP2, band interpolation and Boltzmann transport, 2 runs (4 atoms): 17 s (4 bands, 485 irreducible k-points) and 19 s (3 bands, 188 irreducible k-points) on 4 vCPUs (AMD EPYC).", "Together these used 8.2 vCPU-minutes."]}}